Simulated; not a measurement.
{"formula": "TeCl", "space_group": "C2/m", "property": "spin–orbit splittings at the band edges", "method": {"name": "r²SCAN with spin–orbit coupling", "program": "dft", "known_error": "In our tests on 11 semiconductors with no atom heavier than tellurium, r²SCAN's split-off energies were typically 5% under the measured ones (in Carrier and Wei, arXiv:cond-mat/0403409), while its gaps are usually too narrow, and its spin splittings have had only one test against measurement (Sakano et al., arXiv:1205.3005)."}, "notes": ["The bands, and so the gap, were made self-consistent with spin–orbit coupling, with no atom moved.", "The crystal has an inversion, which with time reversal keeps every level twofold, so no band's spins are split.", "Coordinates of k are in the reciprocal axes of the conventional cell."], "caution": "The crystal's structure or ground state is in some doubt; see the notes after the results.", "values": {"r²SCAN_gap_without_the_coupling_eV": 1.03, "r²SCAN_gap_with_the_coupling_eV": 1.0, "valence_top_at": "zone-boundary point k = (0, 0, 0.5)", "conduction_bottom_at": "near k = (1, 0, −0.75)", "valence_spin_splitting_meV": 0, "valence_spin_splitting_coefficient_α_eV_Å": 0, "conduction_spin_splitting_meV": 0, "conduction_spin_splitting_coefficient_α_eV_Å": 0}, "structure": {"cell": {"a": 13.636, "b": 4.059, "c": 11.194, "beta": 130.7}, "sites": [["Te", "4i", 0.1038, 0, 0.301], ["Te", "4i", 0.2261, 0, 0.658], ["Cl", "4i", 0.3298, 0, 0.9339], ["Cl", "4i", 0.4677, 0, 0.3171]], "relaxed_in": "r²SCAN+rVV10", "starting_structure": "a calculated one, made by putting other elements into a structure from the Materials Project or the Crystallography Open Database and relaxing it with the learned potential PET-OMat"}, "ground_state": {"method": "r²SCAN+rVV10", "program": "dft", "energy_above_hull_meV_per_atom": 29, "magnetic_order": "none"}, "notes_on_the_results": {"notes": ["Without the coupling, neither edge is a threefold level that lies clear of the other bands, so no split-off energy is given.", "The remaining notes are on the crystal's structure and ground state.", "Learned potentials relaxed some other structures of this formula and put them higher, and DFT didn't calculate them, so one may still be lower.", "At its size, the gap in r²SCAN+rVV10 is typically 20 to 40% too narrow, by our tests, and can be under half the real one."]}, "run_times": {"this_property": ["r²SCAN single point, 2 runs (8 atoms): 9 s (48 k-points) and 23 s (180 k-points) on 4 vCPUs (Intel Xeon).", "r²SCAN single point with band energies, 3 runs (8 atoms, 48 k-points): from 13 s (bands at 21 k-points) to 35 s (bands at 90 k-points) on 4 vCPUs (Intel Xeon), summing to 63 s.", "r²SCAN+SOC single point with band energies (8 atoms, 48 k-points, with a search for the band edges over many further k-points): 12 s on 16 vCPUs (Intel Xeon).", "Together these used 9.5 vCPU-minutes."]}}